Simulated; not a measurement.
{"formula": "BaIrO3", "space_group": "C2/m", "property": "orbital make-up of the electronic states", "method": {"name": "r²SCAN, with Löwdin's projections of the states", "program": "our DFT code", "known_error": "In our tests on 61 crystals, our DFT code and VASP agreed within 0.05 eV on a centre and 1 point on a share nine times in ten, but another choice of orbitals often changes a share by 10 to 60% of itself, and typically moves a centre by 0.1 eV, or by 0.3 for an early metal's d and 0.7 for a metal's p."}, "notes": ["Our DFT code projects the states on free atoms' orbitals, made orthogonal by Löwdin's method, and our own script averages over energy, so counts and shares are approximate.", "A shell's centre is the mean energy of the middle 80% of its filled states, over all its element's atoms, and its marks are the means around their 10% and 90% points. Its count includes its share of the bonds, so a formally empty shell has one too.", "What a shell has below the lowest energy that is counted, as in the 2s bands of N, O and F, is left out, so its count can be short.", "Energies are from the Fermi level, and states are counted down to −12 eV, or −17 for Ba 5p. A shell may have gaps between its marks, so its centre is a mean and needn't be a level. Weight in a distant band can pull a mark far out, and the centre too.", "Densities of states are of both spins, and are converged to about 5%, except beside narrow peaks and in dips. Those at the Fermi level are averaged over about 0.1 eV, so beside a steep edge they take in its tail.", "The rest of the states lies in shells that aren't named, such as most elements' outer s, or in no orbital, as between the atoms. Most metals' empty p shells aren't projected on, so their neighbours' counts and shares take in part of that weight.", "The empty d shell of Ba is projected on for the shares, and not for the counts.", "The d shell of Ba is wide enough to take in part of the neighbours' states, so its weight at the Fermi level can be too high.", "These states are calculated without spin–orbit coupling, which would split Ba 5p and Ir 5d.", "The remaining notes are on the crystal's structure and ground state.", "A real form can lie above another if it is made at high pressure or temperature. DFT can also misrank two forms, as r²SCAN puts rutile above anatase, and hcp Co above bcc.", "Without a U, r²SCAN can turn an insulating oxide or halide with moments into a metal.", "r²SCAN can give a metal moments that are too large, or that the real one lacks, and can choose the wrong order."], "caution": "The crystal's structure or ground state is in some doubt; see the notes after the results.", "values": {"filled_shells": {"Ba 5p": {"electrons_per_atom": 5.9, "centre_eV": -12.31, "lower_mark_eV": -12.6, "upper_mark_eV": -11.0}, "Ir 5d": {"electrons_per_atom": 6.7, "centre_eV": -4.15, "lower_mark_eV": -7.4, "upper_mark_eV": -0.6}, "O 2p": {"electrons_per_atom": 5.0, "centre_eV": -4.26, "lower_mark_eV": -7.0, "upper_mark_eV": -1.5}}, "states_at_the_fermi_level_per_eV_per_atom": 0.31, "mean_states_per_eV_per_atom_in_ranges_from_the_fermi_level": {"−1.5 to 0 eV": 0.46, "−0.3 to 0 eV": 0.36, "0 to 0.3 eV": 0.29, "0 to 1.5 eV": 0.13}, "shares_at_the_fermi_level_percent": {"Ir 5d": 54, "O 2p": 41, "Ba 5d": 3, "the rest": 2}, "states_at_the_fermi_level_per_eV_per_atom_of_its_element": {"Ba 5d": 0.043, "Ir 5d": 0.84, "O 2p": 0.21}}, "structure": {"cell": {"a": 10.096, "b": 5.751, "c": 14.897, "beta": 103.36}, "sites": [["Ba", "4i", 0.1342, 0, 0.4265], ["Ba", "4i", 0.2709, 0, 0.7482], ["Ba", "4i", 0.3523, 0, 0.0763], ["Ir", "2a", 0, 0, 0], ["Ir", "2d", 0, 0.5, 0.5], ["Ir", "4i", 0.0361, 0, 0.1742], ["Ir", "4i", 0.422, 0, 0.3257], ["O", "4i", 0.1428, 0, 0.9242], ["O", "4i", 0.2139, 0, 0.2705], ["O", "4i", 0.3855, 0, 0.5962], ["O", "8j", 0.0476, 0.2512, 0.762], ["O", "8j", 0.1024, 0.2313, 0.0938], ["O", "8j", 0.1141, 0.2602, 0.5836]], "relaxed_in": "r²SCAN", "starting_structure": "a measured one from the Crystallography Open Database"}, "ground_state": {"method": "r²SCAN", "program": "our DFT code", "energy_above_hull_meV_per_atom": 11, "magnetic_order": "antiferromagnetic", "kind_of_order_is_decided_in_this_method": false}, "notes_on_the_results": {"notes": ["Within 1.5 eV of the Fermi level the density of states, per eV and atom and averaged over about 0.1 eV, is highest (0.67) at −0.80 eV. It stays above half of that from −1.73 to −0.18 eV. Unaveraged, it is under 0.002, as in a gap or a very light band, from about +0.82 to +1.67 eV.", "The remaining notes are on the crystal's structure and ground state.", "The crystal lies 11 meV per atom above another structure of this formula, one from our own calculations in space group Pnma.", "The magnetic order is undecided, since the lowest states are too close to rank with confidence."]}, "run_times": {"this_property": ["Our DFT code, r²SCAN single point with density of states, 2 runs (30 atoms, 7×7×7 k-mesh, 14×14×14 k-mesh for the density of states, spin-polarised): 19 to 29 min each on 16 vCPUs (AMD EPYC).", "Of these, the runs added for the analysis of the shells (methods run: r²SCAN) used 5.1 vCPU-hours.", "Of these, the runs added for the analysis of the Fermi level (methods run: r²SCAN) used 7.7 vCPU-hours.", "A calculation may also rest on runs that weren't added for it."]}}